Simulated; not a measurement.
{"formula": "Cs6HgCl8", "space_group": "R-3", "property": "refractive index and optical absorption", "method": {"name": "r²SCAN+rVV10 by independent particles, moved to HSE06's gap, without excitons, local fields, phonons or spin–orbit coupling", "program": "dft", "known_error": "In our tests on 54 crystals with direct gaps over 1.2 eV, it missed the refractive index measured below the gap by 3% on average, while Abbe numbers were about a quarter too high, and absorption near the edge was often only half the measured."}, "notes": ["If p, d or f levels of Hg form a band edge, spin–orbit coupling mixes them, which can brighten a weak or forbidden transition, though not one that parity forbids, and can shrink the spread between polarisations.", "The onsets rest on HSE06's gap, which is too narrow in such halides, and leave out excitons, which lower a real edge and so take back part of that error. In our tests on five, that gap lay from 1.5 eV under the measured edge of absorption to 0.3 above it.", "The remaining notes are on the crystal's structure and ground state.", "The gap of a halide in r²SCAN+rVV10 is typically 25 to 35% too narrow, by our tests."], "structure": {"cell": {"a": 9.794, "c": 19.684}, "sites": [["Cs", "18f", 0.02, 0.4099, 0.9162], ["Hg", "3a", 0, 0, 0], ["Cl", "6c", 0, 0, 0.3473], ["Cl", "18f", 0.009, 0.2339, 0.0777]], "relaxed_in": "r²SCAN+rVV10", "starting_structure": "a calculated one from the Alexandria database"}, "values": {"refractive_index_at_long_wavelengths": 1.68, "electronic_permittivity": 2.82, "refractive_index_at_589_nm": 1.71, "birefringence_at_long_wavelengths": 0.0, "birefringence_at_589_nm": 0.001, "abbe_number": 35, "onset_of_direct_absorption_at_1_per_μm_eV": 4.58, "onset_above_band_gap_eV": 0.19, "onset_of_direct_absorption_at_10_per_μm_eV": 4.67, "direct_absorption_at_589_nm_per_μm": 0, "efficiency_of_an_ideal_solar_cell_0.5_μm_thick_by_direct_absorption_percent": 0.0}, "ground_state": {"method": "r²SCAN+rVV10", "program": "dft", "energy_above_hull_meV_per_atom": 41, "magnetic_order": "none"}, "notes_on_the_results": {"notes": ["Every transition is moved up by 0.85 eV, which makes the least direct gap 4.44 eV, as in HSE06. The band gap in HSE06 is 4.40 eV, and without phonons nothing is absorbed between the two.", "The transition across r²SCAN+rVV10's least direct gap, at Γ, is forbidden or nearly so: its Kane energy 2|p|²/m is under 0.01 eV. The first transition at that point whose mean Kane energy is 1 eV or more lies 0.14 eV higher.", "Some polarisation reaches 1 per μm at 4.57 eV, and at 4.72 eV all of them do, a spread of 0.15 eV. By axis, it is first reached at 4.57 eV across c and 4.72 eV along c.", "Up to 11 eV, the mean ε₂, smoothed by 0.1 eV, has 6 peaks, of which the lowest in energy and the most prominent are 0.59 at 4.7 eV, 1.2 at 5.2 eV, 3.9 at 6.2 eV and 2.8 at 8.3 eV."]}, "run_times": {"this_property": ["HSE06 single point with band energies (15 atoms, 16 k-points, bands at 2 k-points): 36 s on 16 vCPUs (Intel Xeon).", "r²SCAN+rVV10 single point with independent-particle optics (15 atoms, 50 k-points, 158 bands, k·p interpolation between the k-points): 97 s on 4 vCPUs (Intel Xeon).", "r²SCAN+rVV10 single point with independent-particle optics (15 atoms, 50 k-points, 1 k-point for the optics, 43 empty bands): 53 s on 4 vCPUs (Intel Xeon).", "Together these used 20 vCPU-minutes."]}}